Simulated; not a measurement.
{"formula": "Y2WO6", "space_group": "P2_12_12_1", "property": "vacancy", "of": {"defect": "Y vacancy", "site": ["Y", "4a", 0.0886, 0.1041, 0.8347], "charge": 0}, "method": {"name": "r²SCAN supercell, relaxed in a fixed cell", "program": "dft", "known_error": "In 25 pure metals the vacancy's energy was 0.3 eV from the measured one on average and up to 1.1 eV off, and five vacancies other than O's in compounds with a gap were 0.2 to 1.1 eV too low; no alloy or metallic compound was checked, and of magnetic compounds only two oxides, whose O vacancies were 0.3 and 0.9 eV too high."}, "notes": ["It is in a supercell of 144 atoms that repeats every 10.0 Å.", "In the compound the chemical potential of Y is at most its element's, and wherever it is lower, the vacancy costs less by as much.", "Only the neutral defect was calculated, though in a crystal with a gap a charged one may cost less.", "An element's sites are numbered in the order in which the structure lists them.", "The values leave out spin–orbit coupling.", "The remaining notes are on the crystal's structure and ground state.", "A real form can lie above another if it is made at high pressure or temperature. DFT can also misrank two forms, as r²SCAN puts rutile above anatase, and hcp Co above bcc.", "In a wide-gap oxide of Ti, V, Nb, Ta, Mo or W, the gap in r²SCAN is typically 0 to 15% below the measured edge of absorption, by our tests."], "caution": "Some of these results are doubtful; see the notes after them.", "values": {"formation_energy_with_its_atom_put_in_its_element_eV": 12.68, "the_same_with_no_atom_moved_eV": 16.0, "element_as": "hcp Y (space group P6_3/mmc, ferromagnetic in r²SCAN, unlike the real metal; the moments lower that metal by about 40 meV per Y atom)", "change_of_net_moment_muB": 1.0}, "structure": {"cell": {"a": 5.231, "b": 8.58, "c": 20.807}, "sites": [["Y", "4a", 0.0083, 0.2478, 0.3006], ["Y", "4a", 0.0397, 0.7447, 0.932], ["Y", "4a", 0.0426, 0.0859, 0.0652], ["Y", "4a", 0.0886, 0.1041, 0.8347], ["W", "4a", 0.0142, 0.4773, 0.811], ["W", "4a", 0.0674, 0.4812, 0.0569], ["O", "4a", 0.1228, 0.8266, 0.6331], ["O", "4a", 0.1025, 0.8171, 0.4014], ["O", "4a", 0.179, 0.6218, 0.753], ["O", "4a", 0.1786, 0.1092, 0.3804], ["O", "4a", 0.1851, 0.0456, 0.502], ["O", "4a", 0.2074, 0.4517, 0.6212], ["O", "4a", 0.2139, 0.3793, 0.5025], ["O", "4a", 0.2081, 0.1263, 0.6407], ["O", "4a", 0.2262, 0.3181, 0.7784], ["O", "4a", 0.2407, 0.3249, 0.016], ["O", "4a", 0.2279, 0.4455, 0.3711], ["O", "4a", 0.2456, 0.0283, 0.2503]], "relaxed_in": "r²SCAN", "starting_structure": "a measured one from the Crystallography Open Database"}, "ground_state": {"method": "r²SCAN", "program": "dft", "energy_above_hull_meV_per_atom": 25, "magnetic_order": "none"}, "notes_on_the_results": {"notes": ["Of the sites that DFT relaxed, the cheapest is Y4.", "Relaxing moves the nearest atoms: 7 O by between 0.12 Å inwards and 0.37 Å outwards. That counts only the distance from the site, and the whole move is up to 0.82 Å. The distances that shorten by 0.4 Å or more, to under 3.6 Å, are 1 O–O from 2.79 to 1.32 Å, 1 O–Y from 3.89 to 3.31 Å, 1 O–Y from 4.14 to 3.49 Å, 1 O–W from 3.69 to 3.16 Å and 1 O–O from 3.38 to 2.88 Å.", "The crystal's gap in r²SCAN is 3.74 eV, and the vacancy leaves 1.0 empty states in it, about 1.3 eV above the valence band. Its filled levels lie up to about 0.1 eV above the valence band.", "Many real oxides, nitrides and halides trap a hole on one or two anions beside a cation's vacancy, and a functional without exact exchange tends to spread it. So such a vacancy's empty levels may lie much deeper in the gap, and nothing here shows that it is a shallow acceptor.", "A learned potential (PET-OMat) gave DFT its first guesses, and found no other low minimum by pushing the atoms around this vacancy. 24 further starting structures for DFT, on three of the sites, had a new bond between two of the vacancy's anions, or one anion moved into the empty site. One of the first kind gave the lowest form. Such a starting structure might lower another site too. Also relaxed: Y4 from a starting structure with an anion in the empty site, 0.16 eV higher (its largest move is O's 1.89 Å, its shortest new contact is O–O at 1.32 Å and its highest filled level lies about 0.3 eV above the valence band); Y2 from a starting structure with an anion in the empty site, 0.69 eV higher (its largest move is O's 1.30 Å, its shortest new contact is O–O at 1.31 Å and its highest filled level lies about 0.9 eV above the valence band); Y4 from its first guess, 0.73 eV higher (its largest move is O's 1.20 Å and its shortest new contact is O–O at 1.47 Å); Y4 from a starting structure with an anion in the empty site, 0.76 eV higher; Y4 from a starting structure with an anion in the empty site, 0.84 eV higher; Y2 from its first guess, 0.90 eV higher; Y4 from a starting structure with bonded anions, 1.04 eV higher; Y3 from its first guess, 1.10 eV higher; Y3 from a starting structure with bonded anions, 1.16 eV higher; Y3 from a starting structure with an anion in the empty site, 1.18 eV higher; Y3 from a starting structure with an anion in the empty site, 1.25 eV higher; Y2 from a starting structure with an anion in the empty site, 1.25 eV higher; and 11 more.", "The remaining notes are on the crystal's structure and ground state.", "The crystal lies 25 meV per atom above another structure of this formula, one from the Materials Project in space group P2/c."]}, "run_times": {"this_property": ["Choice of a supercell: 2 s on 16 vCPUs (AMD EPYC).", "The learned potential PET-OMat, relaxations of a supercell with a vacancy (143 atoms, 4 defect positions): 22 min on 16 vCPUs (AMD EPYC).", "r²SCAN relaxation in a fixed cell, 65 runs (4 k-points): from 61 s (143 atoms, 10 steps) to 6.5 min (143 atoms, spin-polarised, 17 steps) on 16 vCPUs, summing to 3.4 h.", "r²SCAN single point, 76 runs: from 19 s (72 atoms, 16 k-points) to 2.5 min (143 atoms, 4 k-points, spin-polarised) on 16 vCPUs (AMD EPYC), summing to 1.8 h.", "Together these used 88 vCPU-hours.", "Its runs, timed or not, include those on the perfect crystal, but not any shared ones behind its element's energy."]}}